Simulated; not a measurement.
{"formula": "MgCdZn2Se4", "space_group": "I-42m", "property": "point defect", "of": {"defect": "Zn vacancy"}, "method": {"name": "HSE06 supercell at one k-point, with the atoms held where r²SCAN+rVV10 left them after a search in PBEsol, and corrected for its size", "program": "VASP 6.6.1, with our DFT code for the band gap and the permittivities, and pydefect 0.10.1 for the correction", "known_error": "This sort of defect wasn't checked systematically, but donors' levels deeper than 0.1 eV were 0.3 eV from measured ones on average, and anion vacancies' 0.5 eV; it binds localised holes less deeply than our study in r²SCAN, by up to 2 eV in the widest gaps."}, "notes": ["Charges from +4 to −2 were calculated, in a supercell of 48 atoms whose images lie 10.9 Å apart. There, at one mean-value k-point, away from Γ, VASP relaxed 39 defect structures with PBEsol, and then, with r²SCAN+rVV10, the best at each charge that the defect held. A relaxation stops, often at its first step in the second functional, once it is predicted to gain under 4 meV more in the first or 8 meV in the second, and that gain is counted. One that runs out of steps may have up to 50 meV left. The size correction (after Kumagai and Oba) uses a static permittivity of 8.7 to 8.8 by axis.", "VASP then ran HSE06 on six of the defect's structures and on the perfect cell, with the atoms held. Those are the states that were stable in r²SCAN or might become so, and the hybrid hasn't tested any other charge. The valence-band top is the perfect cell's highest level, moved by r²SCAN's step from its k-point to the true top, and the gap of 2.4 eV is HSE06's by our DFT code.", "At a charge of 0 or above, the vacancy's holes can bond the anions around it in many ways. So further starting structures brought those anions together, or moved one towards the empty site. The most promising new structures, if any, were also relaxed in r²SCAN+rVV10, and count where it finds them clearly lower. A still lower one isn't ruled out.", "The remaining notes are on the crystal's structure and ground state.", "The gap in r²SCAN+rVV10 is typically 20 to 30% too narrow, by our tests."], "caution": "Some of these results are doubtful; see the notes after them.", "structure": {"cell": {"a": 5.795, "c": 11.774}, "sites": [["Mg", "2a", 0, 0, 0], ["Cd", "2b", 0, 0, 0.5], ["Zn", "4d", 0, 0.5, 0.25], ["Se", "8i", 0.2438, 0.2438, 0.1343]], "relaxed_in": "r²SCAN+rVV10", "starting_structure": "a calculated one from the Alexandria database"}, "values": {"host_band_gap_eV": 2.43, "stable_charges": [2, 0, -2], "further_charges_may_be_stable": true, "transition_levels": [{"charges": "+2/0", "above_valence_band_eV": 0.43, "below_conduction_band_eV": 2.0}, {"charges": "0/-2", "above_valence_band_eV": 0.99, "below_conduction_band_eV": 1.44}]}, "ground_state": {"method": "r²SCAN+rVV10", "program": "our DFT code", "energy_above_hull_meV_per_atom": 22, "magnetic_order": "none"}, "notes_on_the_results": {"notes": ["As the Fermi level rises through the gap, the defect's charge goes from +2 to 0, then −2. (+2/0) lies 0.43 eV above the valence-band top and 2.00 eV below the conduction-band bottom. It takes more than one electron at once, and there the charge +1 lies at most 0.43 eV higher (which is what a free hole adds to the charge of 0), so the size of any negative U isn't known. (0/−2) lies 0.99 eV above the valence-band top and 1.44 eV below the conduction-band bottom. It takes more than one electron at once, but there the charge −1 lies 0.09 eV higher, so near that a negative U isn't shown.", "Counting from the valence-band top, the study from r²SCAN+rVV10's energies, in the same gap, has (+2/0) at 0.36 eV; (0/−1) unsettled at 0.41 eV; (−1/−2) at 1.23 eV. That study's energy at a charge of −1 isn't plain r²SCAN's, whose self-interaction tends to spread a carrier. The trapped hole's energy is taken from its orbital, as calculated in the same structure without that carrier.", "At a charge of −2, its 4 nearest Se (at first 2.46 Å away) move about 0.1 Å inwards. At a charge of 0, its 4 nearest Se (at first 2.46 Å away) move by up to 0.6 Å inwards, and two Se have formed a bond of 2.41 Å. At a charge of +2, one Se atom nearby moves 3.1 Å, into the empty site, and then has 3 Se at 2.51 to 2.62 Å.", "With self-interaction taken out, the study in r²SCAN traps a hole 1.23 eV from the valence-band top, at a charge of −1. Methods can differ by half an eV or more on such a carrier, even on one structure.", "At a charge of +2 it has in effect become Se on Zn's site beside a vacancy of Se. No barrier to that change was calculated, so a plain vacancy may persist, with other levels. Only the nearest neighbours are listed, so longer bonds may be left out.", "HSE06 often makes so wide a gap too narrow, by a few tenths of an eV or, in the widest, by over 2 eV, so levels may lie further from one edge or both than is given, and one just inside the true gap may be missed."]}, "run_times": {"this_property": ["Our DFT code, r²SCAN single point, 2 runs (8 atoms): 9 s (75 k-points) and 13 s (200 k-points) on 4 vCPUs (AMD EPYC).", "Our DFT code, r²SCAN single point with band energies, 2 runs (8 atoms, 75 k-points): 9 s (bands at 3 k-points) and 21 s (bands at 49 k-points) on 4 vCPUs (AMD EPYC).", "Our DFT code, HSE06 single point with band energies (8 atoms, 75 k-points, bands at 1 k-point): 51 s on 16 vCPUs (AMD EPYC).", "Our DFT code, r²SCAN single point with band energies (8 atoms, 5×5×5 k-mesh, bands at 4 k-points): 11 s on 4 vCPUs (AMD EPYC).", "Our DFT code, r²SCAN DFPT Γ-point phonons, permittivity and Born charges with their ground state (8 atoms, 75 k-points, 6×6×6 k-mesh for the density and further k-points of its own for the field's response): 40 s on 16 vCPUs (AMD EPYC).", "pydefect, finite-size charge corrections, 52 runs: 1 to 4 s each on 4 vCPUs (AMD EPYC), summing to 1.9 min.", "Its runs, timed or not, include those on the perfect crystal, and the semilocal search for the defect's structures."]}}